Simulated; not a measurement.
{"title": "Zn (adatom) + Al (top layer) → Zn (top layer) + Al (adatom), on AlAs(110), with its path", "sort": "an adatom's exchange into the top layer", "process": "epitaxy on AlAs from the vapour, or its doping, pretreatment or contamination", "equation": "Zn (adatom) + Al (top layer) → Zn (top layer) + Al (adatom)", "surface": "AlAs(110): unreconstructed, and the face of cleavage rather than the usual one of growth. It is clean. Before the step it holds one adatom, in the lowest place that was found outside the top layer. The displaced atom ends wherever the lowest path that was found leaves it, which needn't be its own lowest place.", "series": [{"series": "an adatom's exchange into the top layer, as the dopant changes (its sublattice: cation sites; crystal: AlAs; face: (110); cover: none)", "what_changes": "the dopant", "here": "Zn"}, {"series": "an adatom's exchange into the top layer, as the crystal changes (dopant: Zn; its sublattice: cation sites; face: (110); cover: none)", "what_changes": "the crystal", "here": "AlAs"}], "method": {"slab": "The slab has 5 atomic layers, and was built at the bulk's r²SCAN+rVV10 lattice constants. Its lowest layer is held, as is the underside's ending of H. The top's reconstruction and cover were chosen, and weren't tested against others. For this record DFT relaxed all but the 24 held atoms of the slab's 73 (Al₃₀ZnAs₃₀H₁₂), in a periodic cell of 12.02 by 11.33 Å at 90° (1.36 nm²) that is 22.5 Å high.", "dft": "Plane-wave PAW DFT in our DFT code, with a cutoff of 510 eV (around which the plane waves fade out), a 2×2 mesh of k-points shifted from Γ by 0.5 and 0.5 of a step, Gaussian smearing of 0.02 eV and a dipole correction. Structures were converged on r²SCAN+rVV10's own forces, to 0.03 eV/Å unless a doubt says otherwise, by our optimiser, in which a learned potential only chooses the next point. Each energy is then a single point with a search for lower electronic states, magnetic ones included. The values in HSE06-D3(BJ), rev-vdW-DF2 and RPBE are such single points on r²SCAN+rVV10's structures, and not those methods' own minima or saddles. RPBE has no dispersion term, so can put a state that dispersion binds, as it does a large adsorbed molecule, far too high.", "search": "Paths were searched with the potential PET-MAD (PET-MAD-S 1.6, learned from r²SCAN without spin), with D3(BJ) added. It relaxed 32 chains of images to 4 given ends, and found 31 paths, repeats included. 3 of the lowest paths were then tried in DFT. The record gives one that runs downhill from the gas if there is one, and otherwise the lowest, preferring those without side reactions. Each saddle has a negative curvature in DFT, and was followed down on both sides. A lower path, or another reaction altogether, may exist.", "zero_point_terms": "They are harmonic, from the vibrations of 6 atoms at and around the reacting bonds, with all the others held. Each is for r²SCAN+rVV10's own states, and needn't suit a method whose value is between others.", "warnings": "The optimiser's points go through the program's interface for dynamics, which can warn of a trajectory's energy whenever the search jumps to an unrelated structure. A real change of electronic state at a given structure shows against its single point, and is then listed as a doubt."}, "known_errors": ["This sort of step hasn't been checked against measurements. Where 17 of our saddles' energies from the gas were set against experiments, mostly for small molecules on silicon and metals, r²SCAN+rVV10 was off by 0.38 eV on average (70% of their mean size), and too low in 16. On the same structures the error was 0.30 eV (55%) in rev-vdW-DF2, 0.28 eV (51%) in RPBE.", "In 94 random steps of this kind, a second search with two to four times the tries found a path more than 0.1 eV lower, or one with no barrier, in 6, where barriers averaged 1.0 eV. Six slower ones hadn't ended, and neither search can find a mechanism that wasn't among its routes.", "On our structures, mostly of non-metals, VASP's single points repeated 133 of r²SCAN+rVV10's barriers to 0.008 eV on average (1% of their mean size), and 159 reaction energies to 0.012 eV (1%). A finer k-mesh moved such values by under 0.01 eV on average (under 1%), and by 0.17 eV at most.", "Energies are electronic ones, extrapolated to no smearing, with no zero-point, thermal or entropy terms and no spin–orbit coupling. They hold for this slab and coverage, and the slab's size wasn't varied for this case."], "reacting_bonds": {"site_and_mechanism": "the Zn adatom takes a top Al atom's place, and pushes it out onto the surface"}, "outcome": "Two saddles were found on the path.", "values": [{"quantity": "barrier", "definition": "The energy of saddle 2 less that of the surface before the step. It's the path's largest rise from a minimum to a later saddle.", "eV": {"r²SCAN+rVV10": 1.56, "HSE06-D3(BJ)": 1.62, "rev-vdW-DF2": 1.52, "RPBE": 1.51}, "agreement": "The slab's 3 methods with dispersion span 0.10 eV, or 6% of r²SCAN+rVV10's value.", "zero_point_term_to_add_eV": {"r²SCAN+rVV10": -0.01}}, {"quantity": "reverse barrier", "definition": "The energy of saddle 2 less that of the path's end. It's the largest such rise on the way back from the path's end.", "eV": {"r²SCAN+rVV10": 0.69, "HSE06-D3(BJ)": 0.76, "rev-vdW-DF2": 0.73, "RPBE": 0.63}, "agreement": "The slab's 3 methods with dispersion span 0.07 eV, or 10% of r²SCAN+rVV10's value.", "zero_point_term_to_add_eV": {"r²SCAN+rVV10": 0.01}}, {"quantity": "reaction energy", "definition": "The energy of the path's end less that of the surface before the step. It's negative where the step releases energy. The product is the minimum in which this path ends, and may not be the lowest.", "eV": {"r²SCAN+rVV10": 0.87, "HSE06-D3(BJ)": 0.86, "rev-vdW-DF2": 0.79, "RPBE": 0.88}, "agreement": "The slab's 3 methods with dispersion agree on the sign, and span 0.08 eV, or 9% of r²SCAN+rVV10's value. RPBE, without dispersion, has the same sign as r²SCAN+rVV10.", "zero_point_term_to_add_eV": {"r²SCAN+rVV10": -0.02}}, {"quantity": "reaction energy to the lowest product found", "definition": "The same equation's energy, to the lowest product of a separate search over sites and conformers, which a learned potential proposed and DFT relaxed. No path to that product was calculated. This case's series take this value. In it Al1 is bonded to As12, Al9, As11 and As21; Zn73 is bonded to As10, As13 and As12.", "eV": {"r²SCAN+rVV10": 0.14, "HSE06-D3(BJ)": 0.11, "rev-vdW-DF2": 0.22, "RPBE": 0.19}, "agreement": "The slab's 3 methods with dispersion agree on the sign, and span 0.11 eV, or 79% of r²SCAN+rVV10's value. RPBE, without dispersion, has the same sign as r²SCAN+rVV10."}], "rate_constants": {"about": "log₁₀ of rates in s⁻¹ over one saddle at one site, by harmonic transition-state theory. Each takes its method's energies, and r²SCAN+rVV10's quantum vibrations of the atoms that the zero-point terms cover, with those under 50 cm⁻¹ raised to that. The spread is that of the methods with dispersion. It isn't the whole error, since tunnelling, other paths, anharmonic motion and the other atoms' entropy are left out. None is given where a barrier is too low for the theory, or from a molecule that the method binds by under 3kT. They haven't been checked against measurements, and aren't rates of growth or etching.", "tables": [{"of": "From the surface before the step over saddle 2.", "rates": [{"celsius": 400, "log10_per_second": {"r²SCAN+rVV10": 1.0, "HSE06-D3(BJ)": 0.6, "rev-vdW-DF2": 1.3, "RPBE": 1.4}, "spread_in_decades": 0.7}, {"celsius": 550, "log10_per_second": {"r²SCAN+rVV10": 3.1, "HSE06-D3(BJ)": 2.8, "rev-vdW-DF2": 3.4, "RPBE": 3.5}, "spread_in_decades": 0.6}, {"celsius": 700, "log10_per_second": {"r²SCAN+rVV10": 4.6, "HSE06-D3(BJ)": 4.3, "rev-vdW-DF2": 4.8, "RPBE": 4.9}, "spread_in_decades": 0.5}]}, {"of": "Backwards from the path's end over saddle 2.", "rates": [{"celsius": 400, "log10_per_second": {"r²SCAN+rVV10": 7.0, "HSE06-D3(BJ)": 6.5, "rev-vdW-DF2": 6.8, "RPBE": 7.5}, "spread_in_decades": 0.5}, {"celsius": 550, "log10_per_second": {"r²SCAN+rVV10": 8.0, "HSE06-D3(BJ)": 7.6, "rev-vdW-DF2": 7.8, "RPBE": 8.4}, "spread_in_decades": 0.4}, {"celsius": 700, "log10_per_second": {"r²SCAN+rVV10": 8.6, "HSE06-D3(BJ)": 8.3, "rev-vdW-DF2": 8.5, "RPBE": 9.0}, "spread_in_decades": 0.3}]}]}, "states": {"about": "All of these are r²SCAN+rVV10's, unless a key names another method. An atom's number is its place in the cell, and a bonded neighbour is any atom within about 1.3 times the sum of the covalent radii, which at a saddle can be a mere contact. Energies count from the surface before the step, with any arriving gas far away. An imaginary wavenumber is from DFT's curvature along a direction that the optimiser's model gave, so its size is a lower limit. A slab's gap and edges are those of the whole thin slab at its k-points, surface states and underside included, so they aren't the material's own. Those points omit Γ, so they can overstate even the slab's gap, and serve only to compare states. The dipole is the whole cell's, and is positive where its positive end is on top.", "in_order": [{"state": "the surface before the step", "is": "a minimum", "energy_eV": 0.0, "bonded_neighbours_Å": {"Zn73": "Al7 2.49, As12 2.62", "Al7": "As6 2.47, As4 2.47, As19 2.49, Zn73 2.49"}, "bader_charges_e": {"Zn73": -0.07, "Al7": 1.94}, "gap_eV": {"r²SCAN+rVV10": 1.62, "HSE06-D3(BJ)": 1.91}, "band_edges_from_the_vacuum_eV": {"r²SCAN+rVV10": {"highest_filled": -5.4, "lowest_empty": -3.78}, "HSE06-D3(BJ)": {"highest_filled": -5.51, "lowest_empty": -3.6}}, "dipole_e_Å": 0.16}, {"state": "the path's start", "is": "a minimum", "energy_eV": 0.0}, {"state": "saddle 1", "is": "a saddle", "energy_eV": 1.47, "imaginary_wavenumber_per_cm": 78, "bonded_neighbours_Å": {"Zn73": "Al7 2.33, As6 2.44", "Al7": "Zn73 2.33, As4 2.38, As19 2.41"}, "bader_charges_e": {"Zn73": -0.15, "Al7": 1.79}, "gap_eV": {"r²SCAN+rVV10": 1.24, "HSE06-D3(BJ)": 1.57}, "dipole_e_Å": 0.17, "other_bonds_since_the_reactants": "As6–Zn73 formed, and As6–Al7 and As12–Zn73 parted"}, {"state": "intermediate 1", "is": "a minimum", "energy_eV": 1.42, "other_bonds_since_the_reactants": "As6–Zn73 formed, and As6–Al7 and As12–Zn73 parted"}, {"state": "saddle 2", "is": "a saddle", "energy_eV": 1.56, "imaginary_wavenumber_per_cm": 84, "bonded_neighbours_Å": {"Zn73": "As6 2.34, As4 2.64, Al7 2.35", "Al7": "Zn73 2.35, As19 2.50, As10 2.71, As4 2.88"}, "bader_charges_e": {"Zn73": 0.08, "Al7": 1.36}, "gap_eV": {"r²SCAN+rVV10": 1.11, "HSE06-D3(BJ)": 1.42}, "dipole_e_Å": 0.1, "other_bonds_since_the_reactants": "As4–Zn73, As6–Zn73 and Al7–As10 formed, and As6–Al7 and As12–Zn73 parted"}, {"state": "the path's end", "is": "a minimum", "energy_eV": 0.87, "bonded_neighbours_Å": {"Zn73": "As6 2.42, As4 2.42, As19 2.50, Al7 2.71", "Al7": "Zn73 2.71, As10 2.85, As12 2.87, As19 2.94"}, "bader_charges_e": {"Zn73": 0.43, "Al7": 0.74}, "gap_eV": {"r²SCAN+rVV10": 1.53, "HSE06-D3(BJ)": 1.88}, "dipole_e_Å": 0.12, "other_bonds_since_the_reactants": "As4–Zn73, As6–Zn73, Al7–As10, Al7–As12 and As19–Zn73 formed, and As4–Al7, As6–Al7 and As12–Zn73 parted"}]}, "structures": {"about": "Positions in Å of the reacting groups and the atoms that hold them, with the vacuum along +z. The slab is periodic in its plane, so two bonded atoms may be printed a cell apart. The minima and saddles are r²SCAN+rVV10's.", "the path's start": "As4 1.97 4.07 15.56; As6 -2.01 4.02 15.53; Al7 -0.04 5.48 15.24; As10 1.99 9.65 15.50; As12 -1.93 9.72 15.42; As19 0.01 6.97 13.24; Zn73 -0.61 7.65 16.32", "saddle 1": "As4 2.06 4.00 15.55; As6 -2.28 3.83 15.65; Al7 0.59 5.84 15.21; As10 2.00 9.63 15.48; As12 -2.01 9.65 15.52; As19 0.04 7.05 13.19; Zn73 -1.36 5.93 16.48", "saddle 2": "As4 1.90 4.30 15.50; As6 -2.33 3.72 15.70; Al7 0.89 6.99 15.56; As10 1.92 9.49 15.34; As12 -2.06 9.62 15.53; As19 0.01 7.05 13.21; Zn73 -0.53 5.18 16.00", "the path's end": "As4 2.03 4.00 15.58; As6 -2.03 4.00 15.58; Al7 0.01 7.70 16.14; As10 1.94 9.68 15.42; As12 -1.93 9.67 15.43; As19 0.00 7.00 13.29; Zn73 0.00 5.21 15.05"}, "run_times": ["relaxations with the learned potential PET-MAD and D3(BJ), 6 runs (73 atoms): 22 to 92 s each on 8 vCPUs (AMD EPYC, Intel Xeon).", "r²SCAN+rVV10 relaxation in our DFT code, with the learned potential PET-MAD choosing the steps, 5 runs (73 atoms): 54 to 196 s each on 16 vCPUs (AMD EPYC, Intel Xeon).", "r²SCAN+rVV10 single point in our DFT code, with a search for lower electronic states, 17 runs (73 atoms): 96 to 227 s each on 16 vCPUs (AMD EPYC, Intel Xeon).", "search for the step's paths with the learned potential PET-MAD and D3(BJ), 2 runs (73 atoms): 2,459 to 3,299 s each on 16 vCPUs (AMD EPYC).", "r²SCAN+rVV10 search for saddles and their ends in our DFT code, with the learned potential PET-MAD choosing the steps, 2 runs (73 atoms): 2,053 to 4,188 s each on 16 vCPUs (AMD EPYC, Intel Xeon).", "rev-vdW-DF2 single point in our DFT code, with a search for lower electronic states, 2 runs (73 atoms): 76 to 78 s each on 16 vCPUs (AMD EPYC).", "RPBE single point in our DFT code, with a search for lower electronic states, 2 runs (73 atoms): 48 to 54 s each on 16 vCPUs (AMD EPYC).", "HSE06-D3(BJ) single point in our DFT code, with a search for lower electronic states, 2 runs (73 atoms): 16 to 22 s each on one H200.", "rev-vdW-DF2 single points on 3 structures in our DFT code, with a search for lower electronic states (73 atoms): 257 s on 16 vCPUs (AMD EPYC).", "RPBE single points on 3 structures in our DFT code, with a search for lower electronic states (73 atoms): 229 s on 16 vCPUs (AMD EPYC).", "HSE06-D3(BJ) single points on 3 structures in our DFT code, with a search for lower electronic states (73 atoms): 49 s on one H200.", "r²SCAN+rVV10 force constants by finite differences in our DFT code, 8 runs (73 atoms): 385 to 852 s each on 16 vCPUs (AMD EPYC, Intel Xeon).", "rev-vdW-DF2 single points on 4 structures in our DFT code, with a search for lower electronic states (73 atoms): 567 s on 16 vCPUs (AMD EPYC).", "RPBE single points on 4 structures in our DFT code, with a search for lower electronic states (73 atoms): 223 s on 16 vCPUs (AMD EPYC).", "HSE06-D3(BJ) single points on 4 structures in our DFT code, with a search for lower electronic states (73 atoms): 71 s on one H100.", "ωB97M-V single point in our DFT code, with a search for lower electronic states (73 atoms): 43 s on one H100."]}